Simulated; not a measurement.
{"formula": "NiGaGe", "space_group": "R-3m", "property": "Bader charges", "method": {"name": "r²SCAN, with Bader's analysis of the density", "program": "our DFT code", "known_error": "In our tests on over 100 crystals, our DFT code's and VASP's mean charges of an element differed by 0.01 e in the median, and by about 0.3 e at most, in perchlorates, where our DFT code's match a calculation with all the electrons."}, "notes": ["A Bader charge is not an oxidation state: in a salt it's usually smaller, and in an alloy it also counts how the atoms share the space.", "Our own script averages the atoms' charges, and gives any maximum of the density on a bond between two like atoms of a non-metal or metalloid to those atoms.", "Electrons between the atoms, as in an electride, count as an atom's unless the density has a maximum there."], "caution": "The crystal's structure or ground state is in some doubt; see the notes after the results.", "values": {"mean_charges_e": {"Ni": -0.5, "Ga": 0.38, "Ge": 0.12}, "mean_basin_volumes_Å3": {"Ni": 13.4, "Ga": 14.6, "Ge": 16.6}}, "structure": {"cell": {"a": 3.986, "c": 19.444}, "sites": [["Ni", "6c", 0, 0, 0.2466], ["Ga", "6c", 0, 0, 0.3731], ["Ge", "6c", 0, 0, 0.1217]], "relaxed_in": "r²SCAN", "starting_structure": "a calculated one from the Alexandria database"}, "ground_state": {"method": "r²SCAN", "program": "our DFT code", "energy_above_hull_meV_per_atom": 40, "magnetic_order": "none"}, "notes_on_the_results": {"notes": ["The remaining notes are on the crystal's structure and ground state.", "Another structure of this formula, one from OQMD in space group F-43m, lies 10 meV per atom below the crystal."]}, "run_times": {"this_property": ["Our DFT code, r²SCAN single point with Bader charges (6 atoms, 1,323 k-points): 23 s on 4 vCPUs (AMD EPYC)."]}}